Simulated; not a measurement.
{"formula": "Sb2O5", "space_group": "C2/c", "property": "relaxed structure and ground state", "method": {"name": "PBEsol", "program": "dft", "in_general": "The crystal is relaxed with density functional theory in a plane-wave PAW code, using PBEsol, a GGA functional, with spin. DFT starts from a learned potential's guess (PET-MAD or PET-OMat) where that lies near the starting structure, and from the starting structure too where the guess goes far. A few collinear magnetic orders are tried wherever a moment survives, and the relaxation keeps the starting symmetry unless such an order lowers it. All this is at 0 K, for perfectly ordered crystals, without zero-point energy, spin–orbit coupling, a Hubbard U or long-range dispersion forces.", "caveats": ["This is the usual monoclinic Sb₂O₅. An early report has it as cubic."]}, "structure": {"cell": {"a": 12.724, "b": 4.827, "c": 5.462, "beta": 103.7}, "sites": [["Sb", "8f", 0.1379, 0.2395, 0.2806], ["O", "4e", 0, 0.4226, 0.25], ["O", "8f", 0.1012, 0.0886, 0.9473], ["O", "8f", 0.2025, 0.4197, 0.624]], "relaxed_in": "PBEsol", "starting_structure": "a measured one from the Crystallography Open Database", "before_relaxation": {"space_group": "C2/c", "cell": {"a": 12.646, "b": 4.782, "c": 5.425, "beta": 103.91}, "sites": [["Sb", "8f", 0.1378, 0.2409, 0.2798], ["O", "4e", 0, 0.4194, 0.25], ["O", "8f", 0.1029, 0.0853, 0.949], ["O", "8f", 0.2029, 0.4201, 0.6248]]}}, "values": {"volume_Å3_per_atom": 11.64, "density_g_per_cm3": 6.59, "formation_energy_eV_per_atom": -1.304, "band_gap_eV": 0.69, "least_direct_gap_eV": 0.76, "magnetic_order": "none"}, "measured": ["Measured at an unlisted temperature: a = 12.646 Å, b = 4.782 Å, c = 5.425 Å and β = 103.91° (Jansen, Acta Crystallographica B, 1979; COD 9011205). The relaxed volume is 2.4% larger. In the measured cell, the relaxed fractional coordinates put every atom within 0.03 Å of its measured place."], "notes_on_the_results": {"notes": ["Relaxed Sb₂O₅: space group C2/c, 14 atoms in the primitive cell, 11.64 Å³ per atom, 6.59 g/cm³", "Neighbours: Sb has 6 O at 1.91 to 2.12 Å [SbO₆ octahedron, uneven bonds, angles 77 to 96°]. O1 has 2 Sb at 1.94 Å (126° apart). O2 has 2 Sb at 1.91 and 1.94 Å (137° apart). O3 has 3 Sb (1 at 2.05, 1 at 2.11 and 1 at 2.12 Å). The shortest Sb–Sb distance is 3.26 Å.", "Formation energy: −1.304 eV per atom, from rhombohedral Sb (space group R-3m) and O₂ molecules.", "Magnetism: no moments survive from a start with parallel spins.", "Band gap (PBEsol): 0.69 eV, indirect, from a point near k = (0.26, 0, −0.16) to Γ. At their nearest, the two edges' k-points lie 0.20 Å⁻¹ apart. The least direct gap is 0.76 eV, at Γ. Here k is in the reciprocal axes of the conventional cell."]}, "run_times": {"this_calculation": ["PBEsol single point, 2 runs (14 atoms): 7 s (60 k-points, spin-polarised) and 10 s (240 k-points) on 4 vCPUs (AMD EPYC).", "PBEsol relaxation (14 atoms, 120 k-points, 6 steps): 7 s on 16 vCPUs (Intel Xeon).", "PBEsol single point with band energies (14 atoms, 162 k-points, bands at 217 k-points): 17 s on 16 vCPUs (Intel Xeon).", "PBEsol single point with band energies (14 atoms, 162 k-points, bands at 24 k-points): 7 s on 4 vCPUs (AMD EPYC).", "Together these used 8.0 vCPU-minutes."]}}